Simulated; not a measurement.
{"formula": "LaCoRuB2", "space_group": "I-4m2", "property": "plasma frequency and Fermi velocity", "method": {"name": "r²SCAN", "program": "The DFT code and BoltzTraP2 26.3.1", "known_error": "In our tests on 28 metals, its plasma frequencies missed the measured ones by 13% in the median and were mostly too high, most of all in the magnets Fe and FeSn, at 1.7 and 2.6 times the measured."}, "notes": ["BoltzTraP2 interpolated the bands from 264 irreducible k-points. The sums over the Fermi surface are at 300 K, without spin–orbit coupling. The plasma frequency is Drude's, unscreened. All electrons are taken to have one mean free path λ, which isn't calculated. Correlations that make electrons heavier are left out.", "The remaining notes are on the crystal's structure and ground state.", "r²SCAN puts the magnetic metals Cr, Fe and Co too low in energy beside many of their compounds, so one that has been made can seem unstable, most of all where that element is among its competing phases."], "structure": {"cell": {"a": 3.791, "c": 10.147}, "sites": [["La", "2a", 0, 0, 0], ["Co", "2c", 0, 0.5, 0.25], ["Ru", "2d", 0, 0.5, 0.75], ["B", "4e", 0, 0, 0.3268]], "relaxed_in": "r²SCAN", "starting_structure": "a calculated one from the Alexandria database"}, "values": {"plasma_frequency_eV": 2.78, "rms_fermi_velocity_1e5_m_per_s": 4.25, "resistivity_times_mean_free_path_1e-16_ohm_m2": 28.4, "lowest_plasma_frequency_eV": 2.68, "highest_plasma_frequency_eV": 2.83, "resistivity_times_mean_free_path_along_best_axis_1e-16_ohm_m2": 27.3, "resistivity_times_mean_free_path_along_worst_axis_1e-16_ohm_m2": 31.1}, "ground_state": {"method": "r²SCAN", "program": "dft", "energy_above_hull_meV_per_atom": 34, "magnetic_order": "none"}, "notes_on_the_results": {"notes": ["The plasma frequency is 2.83 eV in the ab plane and 2.68 along c, with a root mean square of 2.78. On their own k-mesh, these sums have 0.24 states per eV and atom at the Fermi level.", "The resistivity times λ is 27.3 × 10⁻¹⁶ Ω m² in the ab plane and 31.1 along c, with a harmonic mean of 28.4."]}, "run_times": {"this_property": ["r²SCAN single point with band energies, 3 runs (5 atoms, 576 k-points): from 9 s (bands at 100 k-points) to 25 s (bands at 320 k-points) on 4 vCPUs (AMD EPYC), summing to 49 s.", "BoltzTraP2, band interpolation and Boltzmann transport, 2 runs (5 atoms, 5 bands): 4 s (100 irreducible k-points) and 4 s (264 irreducible k-points) on 4 vCPUs (AMD EPYC).", "Together these used 3.8 vCPU-minutes."]}}